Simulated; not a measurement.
{"formula": "FeRh3Zn2", "space_group": "P4/mmm", "property": "plasma frequency and Fermi velocity", "method": {"name": "r²SCAN", "program": "The DFT code and BoltzTraP2 26.3.1", "known_error": "In our tests on 28 metals, its plasma frequencies missed the measured ones by 13% in the median and were mostly too high, most of all in the magnets Fe and FeSn, at 1.7 and 2.6 times the measured."}, "notes": ["BoltzTraP2 interpolated the bands from 364 irreducible k-points. The sums over the Fermi surface are at 300 K, without spin–orbit coupling. The plasma frequency is Drude's, unscreened. All electrons are taken to have one mean free path λ, which isn't calculated. Correlations that make electrons heavier are left out.", "These are the figures of the magnetic order that is given, and can change much with that order.", "The remaining notes are on the crystal's structure and ground state.", "r²SCAN can give a metal moments that are too large, or that the real one lacks, and can choose the wrong order."], "caution": "The crystal's structure or ground state is in some doubt; see the notes after the results.", "values": {"plasma_frequency_eV": 5.16, "rms_fermi_velocity_1e5_m_per_s": 6.95, "resistivity_times_mean_free_path_1e-16_ohm_m2": 12.9, "lowest_plasma_frequency_eV": 3.01, "highest_plasma_frequency_eV": 5.95, "resistivity_times_mean_free_path_along_best_axis_1e-16_ohm_m2": 9.66, "resistivity_times_mean_free_path_along_worst_axis_1e-16_ohm_m2": 40.4}, "structure": {"cell": {"a": 3, "c": 8.882}, "sites": [["Fe", "1a", 0, 0, 0], ["Rh", "1d", 0.5, 0.5, 0.5], ["Rh", "2h", 0.5, 0.5, 0.1633], ["Zn", "2g", 0, 0, 0.3346]], "relaxed_in": "r²SCAN", "starting_structure": "a calculated one from the Alexandria database"}, "ground_state": {"method": "r²SCAN", "program": "dft", "energy_above_hull_meV_per_atom": 0, "magnetic_order": "antiferromagnetic"}, "notes_on_the_results": {"notes": ["The plasma frequency is 5.95 eV in the ab plane and 3.01 along c, with a root mean square of 5.16. On their own k-mesh, these sums have 0.28 states per eV and atom at the Fermi level.", "The resistivity times λ is 9.66 × 10⁻¹⁶ Ω m² in the ab plane and 40.4 along c, with a harmonic mean of 12.9.", "The remaining notes are on the crystal's structure and ground state.", "The ground state leaves out spin–orbit coupling, which is strong on Rh, and can change or remove the moments, and with them the order and any gap."]}, "run_times": {"this_property": ["r²SCAN single point with band energies, 5 runs (12 atoms, 576 k-points, spin-polarised): from 15 s (bands at 63 k-points) to 40 s (bands at 320 k-points) on 16 vCPUs (AMD EPYC), summing to 2.3 min.", "BoltzTraP2, band interpolation and Boltzmann transport, 3 runs (12 atoms): from 9 s (26 bands, 63 irreducible k-points) to 9 s (28 bands, 364 irreducible k-points) on 4 vCPUs (AMD EPYC), summing to 27 s.", "Together these used 39 vCPU-minutes."]}}